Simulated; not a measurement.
{"formula": "Sc2TiNi9", "space_group": "P4/mmm", "property": "magnetocrystalline anisotropy and orbital moments", "method": {"name": "r²SCAN with spin–orbit coupling, in the projected form, by second variation, summed by tetrahedra, without the spins' canting", "program": "dft", "known_error": "On 20 ferromagnetic metals in our tests, given their measured structures and orders, it had the measured easy direction for 16 and the anisotropy constant within a factor of two for 10, but another order can reverse its sign. r²SCAN has no unique form for spins that can tilt. On 60 random magnets with small cells, in the DFT code but with smearing, older PAW data and coarser k-meshes, the spin–orbit part in its multicollinear form, which we trust less, differed from the projected form's by a median of 21%, and had the other sign for 6."}, "notes": ["The anisotropy is for 0 K, and includes the dipolar energy. We haven't tested the orbital moments against measurements.", "An element's sites are numbered as they come in the structure."], "caution": "Some of these results are doubtful; see the notes after them.", "structure": {"cell": {"a": 3.64, "c": 10.89}, "sites": [["Sc", "2g", 0, 0, 0.3312], ["Ti", "1a", 0, 0, 0], ["Ni", "1c", 0.5, 0.5, 0], ["Ni", "2e", 0, 0.5, 0.5], ["Ni", "2h", 0.5, 0.5, 0.329], ["Ni", "4i", 0, 0.5, 0.1581]], "relaxed_in": "r²SCAN", "starting_structure": "a calculated one from the Alexandria database"}, "values": {"anisotropy_constant_MJ_per_m3": 0.0053, "anisotropy_energy_meV_per_magnetic_atom": 0.0005, "easy_axis": "c", "direction_is_clear_of_the_k_point_error": false, "spin_magnetisation_T": 0.08, "orbital_moments_μB": {"spins along c": {"Ni1": 0.009, "Ni2": 0.017, "Ni3": 0.012, "Ni4": 0.008}, "spins along a": {"Ni1": 0.009, "Ni2": 0.015, "Ni3": 0.015, "Ni4": 0.009}}}, "ground_state": {"method": "r²SCAN", "program": "dft", "energy_above_hull_meV_per_atom": 24, "magnetic_order": "ferromagnetic", "kind_of_order_is_decided_in_this_method": false}, "notes_on_the_results": {"notes": ["Spin–orbit coupling is added to the collinear state by second variation. In r²SCAN the spin moments within atomic spheres are Sc −0.06, Ti −0.09, Ni1 0.16, Ni2 0.23, Ni3 0.20, Ni4 0.13 μB.", "The easy axis comes out as c. Spins at right angles to it, along a, cost 0.0005 meV per magnetic atom more, so K = 0.0053 MJ/m³, to within about 0.0124 from the k-points and how they are summed. K is too near its error, so which direction is easier isn't settled.", "In meV per magnetic atom, the energy along a less that along c is made of +0.0010 from spin–orbit coupling in second variation with smearing, −0.0004 from removing the smearing and +0.0000 from the dipolar fields between the atoms (without a sample's shape). Half the change in each element's spin–orbit energy is Sc +0.0000, Ti +0.0000, Ni +0.0011. That splits what two elements cause together equally between them, and would add up to the first part if second order were exact.", "Orbital moments are means over a site's atoms, projected on orthogonalised (Löwdin) atomic orbitals, in second variation, and positive where parallel to the atom's spin.", "The anisotropy field 2|K|/M would be 0.163 T and the hardness 1.00, but no field, magnetic hardness or energy product is given as a value, since K's sign isn't settled.", "The dipolar part is summed over the spin density of the run without spin–orbit coupling. It leaves out each atom's field on itself, taking an atom to be all the points that lie nearest to it.", "In its projected form, r²SCAN sees the spin density only along the direction that is being tested, so a tilt of the spins away from that direction has no exchange field. Symmetry lets the spins cant when they lie along some of these directions. The projected form leaves out the energy of that canting, which can exceed the whole anisotropy, and reverse its sign.", "The finest k-mesh has 2,304 points. The directions' energies are summed on it by tetrahedra, which have no smearing but converge more slowly with the k-mesh. The density, the spin and orbital moments and the elements' shares have a Gaussian smearing of 0.1 eV. The PAW data and the cutoff, of 528 eV, are the defaults of the DFT code.", "The remaining notes are on the crystal's structure and ground state.", "The magnetic order is undecided, since the lowest states are too close to rank with confidence. DFT often gives a metal weak moments that the real one lacks, so this one's may not be real."]}, "run_times": {"this_property": ["r²SCAN single point (12 atoms, 288 k-points, spin-polarised): 21 s on 4 vCPUs (Intel Xeon).", "NumPy and SciPy, dipolar sum over the spin density: 5 s on 4 vCPUs (Intel Xeon).", "r²SCAN single point with force-theorem magnetic anisotropy, continued from the converged state (12 atoms, 288 k-points, 2,304-point k-mesh for the non-self-consistent bands, spin-polarised): 3.1 min on 4 vCPUs (Intel Xeon).", "Together these used 14 vCPU-minutes."]}}